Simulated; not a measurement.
{"formula": "Mg5In3", "space_group": "Cmmm", "property": "Bader charges", "method": {"name": "r²SCAN, with Bader's analysis of the density", "program": "our DFT code", "known_error": "In our tests on over 100 crystals, our DFT code's and VASP's mean charges of an element differed by 0.01 e in the median, and by about 0.3 e at most, in perchlorates, where our DFT code's match a calculation with all the electrons."}, "notes": ["Sites are numbered by element in the order of the structure's list, and are given only where an element's atoms differ by 0.05 e or more.", "A Bader charge is not an oxidation state: in a salt it's usually smaller, and in an alloy it also counts how the atoms share the space.", "Our own script averages the atoms' charges, and gives any maximum of the density on a bond between two like atoms of a non-metal or metalloid to those atoms.", "Electrons between the atoms, as in an electride, count as an atom's unless the density has a maximum there."], "structure": {"cell": {"a": 8.743, "b": 9.122, "c": 4.517}, "sites": [["Mg", "2a", 0, 0, 0], ["Mg", "4e", 0.25, 0.25, 0], ["Mg", "4h", 0.2627, 0, 0.5], ["In", "2b", 0.5, 0, 0], ["In", "4j", 0, 0.231, 0.5]], "relaxed_in": "r²SCAN", "starting_structure": "a calculated one from the Alexandria database"}, "values": {"mean_charges_e": {"Mg": 1.31, "In": -2.18}, "charges_of_unlike_sites_e": {"Mg1": 1.2, "Mg2": 1.32, "Mg3": 1.35, "In1": -1.62, "In2": -2.45}, "mean_basin_volumes_Å3": {"Mg": 9.3, "In": 44.5}}, "ground_state": {"method": "r²SCAN", "program": "our DFT code", "energy_above_hull_meV_per_atom": 5, "magnetic_order": "none"}, "run_times": {"this_property": ["Our DFT code, r²SCAN single point with Bader charges (8 atoms, 512 k-points): 25 s on 4 vCPUs (AMD EPYC)."]}}